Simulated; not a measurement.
{"formula": "LiIn", "space_group": "Fd-3m", "property": "relaxed structure and ground state", "method": {"name": "BEEF-vdW", "program": "VASP 6.6.1", "in_general": "The crystal is relaxed with density functional theory in VASP, a plane-wave PAW code, using BEEF-vdW, a nonlocal van der Waals functional that was trained on molecules, solids and surfaces, with spin. DFT starts from a learned potential's guess (PET-MAD or PET-OMat) where that lies near the starting structure, and from the starting structure too where the guess goes far. A few collinear magnetic orders are tried wherever a moment survives, and the relaxation keeps the starting symmetry unless such an order lowers it. All this is at 0 K, for perfectly ordered crystals, without zero-point energy, spin–orbit coupling or a Hubbard U. VASP gives the energies, forces and stresses, and our own optimiser moves the atoms and the cell, with the stress corrected for the finite cutoff."}, "structure": {"origin_choice": 2, "cell": {"a": 6.951}, "sites": [["Li", "8a", 0.125, 0.125, 0.125], ["In", "8b", 0.375, 0.375, 0.375]], "relaxed_in": "BEEF-vdW", "starting_structure": "a measured one from the Crystallography Open Database", "before_relaxation": {"space_group": "Fd-3m", "origin_choice": 2, "cell": {"a": 6.786}, "sites": [["Li", "8a", 0.125, 0.125, 0.125], ["In", "8b", 0.375, 0.375, 0.375]]}}, "values": {"volume_Å3_per_atom": 20.99, "density_g_per_cm3": 4.82, "formation_energy_eV_per_atom": -0.218, "band_gap_eV": 0.0, "magnetic_order": "none"}, "measured": ["Measured at an unlisted temperature: a = 6.786 Å (Zeitschrift für Physikalische Chemie, Abteilung B: Chemie der Elementarprozesse, Aufbau der Materie 20, 245, 1933; COD 1539527). Cells that old were often given in kX units, and so may be 0.2% too short. The relaxed volume is 7.5% larger."], "notes_on_the_results": {"notes": ["Relaxed LiIn: space group Fd-3m, 4 atoms in the primitive cell, 20.99 Å³ per atom, 4.82 g/cm³", "Neighbours: Li has 4 Li at 3.01 Å and 10 In (4 at 3.01 and 6 at 3.48 Å). In has 4 In at 3.01 Å and 10 Li (4 at 3.01 and 6 at 3.48 Å).", "Formation energy: −0.218 eV per atom, from bcc Li (space group Im-3m) and tetragonal In (space group I4/mmm).", "Magnetism: no moments survive from a start with parallel spins.", "Band gap (BEEF-vdW): none, so it is a metal. Its electrons could fill whole bands, but these overlap the next by at least 0.90 eV. The density of states at the Fermi level, averaged over about 0.1 eV, is 0.23 per eV per atom."]}, "run_times": {"this_calculation": ["VASP, BEEF-vdW single point (4 atoms, 4×4×4 k-mesh, spin-polarised, light settings): 23 s on 16 vCPUs (AMD EPYC).", "The learned potential PET-OMat, finite-difference Hessian to precondition DFT's relaxation, 2 runs (4 atoms): 8 to 9 s each on 4 vCPUs (AMD EPYC).", "VASP, BEEF-vdW relaxation, 2 runs (4 atoms, 3 steps): 51 s (6×6×6 k-mesh) and 85 s (11×11×11 k-mesh) on 16 vCPUs (AMD EPYC).", "VASP, BEEF-vdW single point with band energies (4 atoms, 8×8×8 k-mesh, bands at 68 k-points): 38 s on 16 vCPUs (AMD EPYC).", "Together these used 54 vCPU-minutes."]}}